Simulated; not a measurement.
{"formula": "HfAlB4", "space_group": "Immm", "property": "orbital make-up of the electronic states", "method": {"name": "r²SCAN, with Löwdin's projections of the states", "program": "our DFT code", "known_error": "In our tests on 61 crystals, our DFT code and VASP agreed within 0.05 eV on a centre and 1 point on a share nine times in ten, but another choice of orbitals often changes a share by 10 to 60% of itself, and typically moves a centre by 0.1 eV, or by 0.3 for an early metal's d and 0.7 for a metal's p."}, "notes": ["Our DFT code projects the states on free atoms' orbitals, made orthogonal by Löwdin's method, and our own script averages over energy, so counts and shares are approximate.", "A shell's centre is the mean energy of the middle 80% of its filled states, over all its element's atoms, and its marks are the means around their 10% and 90% points. Its count includes its share of the bonds, so a formally empty shell has one too.", "Energies are from the Fermi level, and states are counted down to −17 eV. A shell may have gaps between its marks, so its centre is a mean and needn't be a level. Weight in a distant band can pull a mark far out, and the centre too.", "Densities of states are of both spins, and are converged to about 5%, except beside narrow peaks and in dips. Those at the Fermi level are averaged over about 0.1 eV, so beside a steep edge they take in its tail.", "The rest of the states lies in shells that aren't named, such as most elements' outer s, or in no orbital, as between the atoms. Most metals' empty p shells aren't projected on, so their neighbours' counts and shares take in part of that weight.", "These states are calculated without spin–orbit coupling, which would split Hf 5d."], "values": {"filled_shells": {"Hf 5d": {"electrons_per_atom": 3.1, "centre_eV": -4.12, "lower_mark_eV": -10.1, "upper_mark_eV": -0.7}, "Al 3p": {"electrons_per_atom": 1.4, "centre_eV": -7.36, "lower_mark_eV": -13.0, "upper_mark_eV": -2.5}, "B 2p": {"electrons_per_atom": 2.6, "centre_eV": -5.27, "lower_mark_eV": -10.4, "upper_mark_eV": -1.9}}, "states_at_the_fermi_level_per_eV_per_atom": 0.17, "mean_states_per_eV_per_atom_in_ranges_from_the_fermi_level": {"−1.5 to 0 eV": 0.2, "−0.3 to 0 eV": 0.15, "0 to 0.3 eV": 0.17, "0 to 1.5 eV": 0.14}, "shares_at_the_fermi_level_percent": {"Hf 5d": 42, "B 2p": 41, "Al 3p": 4, "the rest": 13}, "states_at_the_fermi_level_per_eV_per_atom_of_its_element": {"Hf 5d": 0.42, "Al 3p": 0.044, "B 2p": 0.1}}, "structure": {"cell": {"a": 3.069, "b": 5.22, "c": 7.021}, "sites": [["Hf", "2a", 0, 0, 0], ["Al", "2c", 0.5, 0.5, 0], ["B", "8l", 0, 0.3329, 0.251]], "relaxed_in": "r²SCAN", "starting_structure": "a calculated one from the Alexandria database"}, "ground_state": {"method": "r²SCAN", "program": "our DFT code", "energy_above_hull_meV_per_atom": 93, "magnetic_order": "none"}, "notes_on_the_results": {"notes": ["Within 1.5 eV of the Fermi level the density of states, per eV and atom and averaged over about 0.1 eV, is highest (0.29) at −1.40 eV. Within 1.5 eV of the Fermi level it is lowest (0.095) at +0.90 eV."]}, "run_times": {"this_property": ["Our DFT code, r²SCAN single point with density of states (6 atoms, 13×13×13 k-mesh, 25×25×25 k-mesh for the density of states): 16 s on 16 vCPUs (AMD EPYC)."]}}